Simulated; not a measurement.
{"formula": "Pd3Ag", "space_group": "Cmmm", "property": "magnetocrystalline anisotropy and orbital moments", "method": {"name": "r²SCAN with spin–orbit coupling, in the projected form, by second variation, summed by tetrahedra, without the spins' canting", "program": "dft", "known_error": "On 20 ferromagnetic metals in our tests, given their measured structures and orders, it had the measured easy direction for 16 and the anisotropy constant within a factor of two for 10, but another order can reverse its sign. r²SCAN has no unique form for spins that can tilt. On 60 random magnets with small cells, in the DFT code but with smearing, older PAW data and coarser k-meshes, the spin–orbit part in its multicollinear form, which we trust less, differed from the projected form's by a median of 21%, and had the other sign for 6."}, "notes": ["The anisotropy is for 0 K, and includes the dipolar energy. We haven't tested the orbital moments against measurements.", "An element's sites are numbered as they come in the structure."], "caution": "Some of these results are doubtful; see the notes after them.", "structure": {"cell": {"a": 5.553, "b": 8.033, "c": 2.77}, "sites": [["Pd", "2a", 0, 0, 0], ["Pd", "4f", 0.25, 0.25, 0.5], ["Ag", "2b", 0.5, 0, 0]], "relaxed_in": "r²SCAN", "starting_structure": "a calculated one, made by putting other elements into a structure from the Materials Project or the Crystallography Open Database and relaxing it with the learned potential PET-OMat"}, "values": {"anisotropy_constant_MJ_per_m3": 0.026, "anisotropy_energy_meV_per_magnetic_atom": 0.0034, "easy_axis": "c", "hard_axis": "b", "direction_is_clear_of_the_k_point_error": false, "spin_magnetisation_T": 0.13, "orbital_moments_μB": {"spins along c": {"Pd1": 0.034, "Pd2": 0.024}, "spins along a": {"Pd1": 0.035, "Pd2": 0.028}}}, "ground_state": {"method": "r²SCAN", "program": "dft", "energy_above_hull_meV_per_atom": 5, "magnetic_order": "ferromagnetic", "kind_of_order_is_decided_in_this_method": false}, "notes_on_the_results": {"notes": ["Spin–orbit coupling is added to the collinear state by second variation. In r²SCAN the spin moments within atomic spheres are Pd1 0.30, Pd2 0.23 μB.", "The easiest direction comes out as c. Spins along a cost 0.0034 meV per magnetic atom more, and along b, the hardest, 0.0065. The barrier between the first two is K = 0.026 MJ/m³, to within about 0.078 from the k-points and how they are summed. K is too near its error, so which direction is easier isn't settled.", "In meV per magnetic atom, the energy along a less that along c is made of +0.0085 from spin–orbit coupling in second variation with smearing, −0.0054 from removing the smearing and +0.0002 from the dipolar fields between the atoms (without a sample's shape). Half the change in each element's spin–orbit energy is Pd +0.0065, Ag +0.0034. That splits what two elements cause together equally between them, and would add up to the first part if second order were exact. The shares leave out what removing the smearing adds, so they are at best a rough guide to which element causes the anisotropy.", "Orbital moments are means over a site's atoms, projected on orthogonalised (Löwdin) atomic orbitals, in second variation, and positive where parallel to the atom's spin.", "The anisotropy field 2|K|/M would be 0.49 T and the hardness 1.35, but no field, magnetic hardness or energy product is given as a value, since K's sign isn't settled.", "The dipolar part is summed over the spin density of the run without spin–orbit coupling. It leaves out each atom's field on itself, taking an atom to be all the points that lie nearest to it.", "In its projected form, r²SCAN sees the spin density only along the direction that is being tested, so a tilt of the spins away from that direction has no exchange field. Symmetry lets the spins cant when they lie along some of these directions. The projected form leaves out the energy of that canting, which can exceed the whole anisotropy, and reverse its sign.", "The finest k-mesh has 18,522 points. The directions' energies are summed on it by tetrahedra, which have no smearing but converge more slowly with the k-mesh. The density, the spin and orbital moments and the elements' shares have a Gaussian smearing of 0.1 eV. The PAW data and the cutoff, of 462 eV, are the defaults of the DFT code.", "The remaining notes are on the crystal's structure and ground state.", "The magnetic order is undecided, since the lowest states are too close to rank with confidence. DFT often gives a metal weak moments that the real one lacks, so this one's may not be real."]}, "run_times": {"this_property": ["r²SCAN single point (4 atoms, 686 k-points, spin-polarised): 13 s on 4 vCPUs (Intel Xeon).", "NumPy and SciPy, dipolar sum over the spin density: 1 s on 4 vCPUs (Intel Xeon).", "r²SCAN single point with force-theorem magnetic anisotropy, continued from the converged state, 2 runs (4 atoms, 686 k-points, spin-polarised): 95 s (5,488-point k-mesh for the non-self-consistent bands) and 3.8 min (18,522-point k-mesh for the non-self-consistent bands) on 4 vCPUs (Intel Xeon).", "Together these used 22 vCPU-minutes."]}}